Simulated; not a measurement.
{"step": "Al(N(CH3)2)2(Me-amd)* → Al(N(CH3)2)(Me-amd)* + N(CH3)2*", "abbreviations": {"Me-amd": "N,N'-dimethylacetamidinate, C4H9N2"}, "face": "θ-CuAl₂(101)", "about": "Part of a network of reactions for the thermal atomic layer deposition of CuAl2 on itself. The slab was cut from the crystal at rev-vdW-DF2's lattice (a = 6.044, c = 4.870 Å), and is 6.3 Å thick, with its lowest 42% of atoms held and Al and Cu outermost. In rev-vdW-DF2 its surface energy is 20% above that of the lowest face that was tried, (001), at chemical potentials midway between those of the film's equilibria with its two neighbouring solids. In rev-vdW-DF2's tests of this slab with Cl, CO and an adatom, a finer k-mesh than the energies' moved an energy of adsorption by up to 0.03 eV (2.5%), a wider cell (where the site was the same) by 0.01 eV (1.1%), and more held layers by 0.11 eV (10.4%), where the percentages are of those energies' mean size. By rev-vdW-DF2's static energies this ending would take up more Al even at the film's Al-poor limit, so a lone fragment here binds to a face that would probably be partly covered. The film is taken to be this form of the crystal, though it may grow in another, or be amorphous.", "method": "Plane-wave PAW DFT in our DFT code. rev-vdW-DF2 made the structures and vibrations, from starts that learned potentials proposed, and r²SCAN+rVV10, optB88-vdW and RPBE are single points on those structures. optB88-vdW is close kin to rev-vdW-DF2, so their agreement shows little, and RPBE has no dispersion, so it binds large fragments too weakly. A star marks what is adsorbed. Each fragment is alone in its cell on a clean face, where a film that grows is crowded and rough. Energies are electronic, with no zero-point energy unless they say so. The slab is Al64Cu32, with its lowest 40 atoms held, in a cell of 1.88 nm² by 25 Å, with a dipole correction. Its k-mesh is 2×2 shifted for structures and 2×2 shifted for energies, which are extrapolated from a Gaussian smearing of 0.2 eV. Each energy had a search for lower electronic states. rev-vdW-DF2's also tested for a magnet, and the other methods have spin only where it found one. Wavenumbers are with the slab held still, so by the reduced mass the stretch of a bond to one of its atoms is too low, by up to about half where that atom is much the lighter. Reactants and products are each at their lowest found, and apart, from runs that aren't among those timed here. Free molecules and solids were relaxed in rev-vdW-DF2 too, in cells and meshes of their own, and each method has one cutoff for them and the slab. Atoms count as bonded within 1.22 times the sum of their covalent radii plus 0.1 Å, and hollows of different stacking aren't told apart.", "search": "The learned potential PET-MAD began 18 scans and 40 guesses with the bonds half made, and refined the lowest, which it also tried at 24 other places. Another learned potential climbed from 32 copies of the lowest tops. DFT tried 2 of the lowest paths, and a lower one may exist. Moves between sites and conformers are taken to be faster than the step. One calculator jumped between all these structures, which is the likely cause of any warning on its trajectory's energy.", "known_errors": ["Against 15 barriers of small molecules on Ru, Rh, Ir and NiAl, derived from measurements (three are those of functionals that match molecular beams, one of them RPBE), the mean absolute error was 0.41 eV (46% of the mean size) in rev-vdW-DF2, 0.50 (55%) in r²SCAN+rVV10, 0.35 (39%) in optB88-vdW and 0.16 (18%) in RPBE. On average rev-vdW-DF2 put the 7 from the gas 0.56 eV (77%) too low, the 5 splittings on the surface 0.29 eV (31%) too low and the 3 recombinations 0.28 eV (22%) too high. In rev-vdW-DF2, 29 differences between them of over 0.2 eV (0.87 on average) were 58% off, and 86% had the right sign. So rev-vdW-DF2 missed our pass mark (0.2 eV and 25%, with differences under 50% off and 85% right in sign). RPBE met it. Trends between faces are barely tested. No measured case had a halogen, a precursor or a large ligand, or was on Mo or a silicide.", "In all 26 whole reactions that were checked against tabulated enthalpies (of metal halides, carbonyls and RuO₄), all four methods put the way from the gaseous precursor to the film too far uphill, by a mean 1.6 to 1.9 eV a molecule (47% to 57% of the mean size). Their spread doesn't show this error, and how it's shared among the steps is unknown.", "A random 162 steps were searched again on PET-MAD alone, about three times as hard and from another seed. In rev-vdW-DF2 its top was over 0.1 eV lower (about 14% of a typical barrier) in 24, and that much higher in 11. Only 10 of the lower ones were converged saddles that lead to the products, and those were at most 0.5 eV lower.", "As a test of the program alone, VASP made r²SCAN+rVV10 single points on the same structures for 1099 steps of smaller fragments without spin. Its barriers differed from our DFT code's by a mean 0.004 eV (0.6% of their mean size), and by at most 0.03."], "outcome": "The top is a saddle that was converged on DFT's forces, with a negative curvature along its mode. DFT relaxations from its two sides gave the structures before and after it. Those could stop at 0.05 eV/Å, so either may be a shelf and no true minimum.", "top_above_the_reactants_eV": {"rev-vdW-DF2": 0.65, "r²SCAN+rVV10": 0.62, "optB88-vdW": 0.67, "RPBE": 0.41, "range": "0.26 eV, 44% of their mean size (0.05 eV without RPBE)"}, "top_above_the_free_molecule_eV": {"rev-vdW-DF2": -1.58, "r²SCAN+rVV10": -1.92, "optB88-vdW": -1.71, "RPBE": 0.28, "range": "2.20 eV, 160% of their mean size (0.34 eV without RPBE)", "signs": "differ, but only by RPBE's"}, "reaction_energy_eV": {"rev-vdW-DF2": -0.37, "r²SCAN+rVV10": -0.6, "optB88-vdW": -0.28, "RPBE": -0.83, "range": "0.55 eV, 106% of their mean size (0.32 eV without RPBE)", "signs": "agree"}, "rates": {"about": "By transition-state theory, at kT/h over the highest in free energy of the top and the two sides, with no tunnelling, diffusion or count of equivalent paths. Where two fragments meet, a constant is per site, and is to be multiplied by both coverages. The adsorbate's atoms vibrate harmonically on a rigid slab, with imaginary modes and those under 50 cm⁻¹ raised to that, which understates the entropy of what is loosely bound.", "°C": [200, 300, 400], "forward": {"rev-vdW-DF2_zero_point_change_to_the_top_eV": -0.12, "rev-vdW-DF2_prefactor_over_the_top_at_300_°C_per_s": "2.2e+15", "log10_rate_constant_per_s": {"rev-vdW-DF2": [9.5, 10.6, 11.4], "r²SCAN+rVV10": [9.8, 10.9, 11.7], "optB88-vdW": [9.4, 10.5, 11.3], "RPBE": [12.1, 12.8, 13.1], "range": [2.7, 2.3, 1.8], "range_without_RPBE": [0.4, 0.4, 0.4]}}, "backward": {"rev-vdW-DF2_zero_point_change_to_the_top_eV": -0.06, "rev-vdW-DF2_prefactor_over_the_top_at_300_°C_per_s": "1.1e+13", "log10_rate_constant_per_s": {"rev-vdW-DF2": [2.7, 4.6, 5.9], "r²SCAN+rVV10": [0.7, 2.9, 4.4], "optB88-vdW": [3.5, 5.2, 6.4], "RPBE": [0.5, 2.7, 4.2], "range": [3.0, 2.5, 2.2], "range_without_RPBE": [2.8, 2.3, 2.0]}}, "from_the_gas": {"about": "Of an ideal gas that is trapped at every collision, and then either leaves or takes this step, on 15 sites a nm².", "collisions_per_site_and_s_at_10_Pa": [5700.0, 5200.0, 4800.0], "log10_chance_per_collision": {"rev-vdW-DF2": [0.0, 0.0, 0.0], "r²SCAN+rVV10": [0.0, 0.0, 0.0], "optB88-vdW": [0.0, 0.0, 0.0], "RPBE": [-10.2, -9.6, -9.2], "range": [10.2, 9.6, 9.2], "range_without_RPBE": [0.0, 0.0, 0.0]}}}, "in_rev-vdW-DF2": {"apart": {"Al(N(CH3)2)2(Me-amd)*": "Al to 3 Al and 1 Cu; N to 1 Al (×3)", "Al(N(CH3)2)(Me-amd)*": "Al to 1 Al and 1 Cu; N to 1 Al", "N(CH3)2*": "N to 1 Al and 1 Cu"}, "along_the_path": {"before": {"eV_against_the_top_on_the_structures_mesh": -0.47, "parting_Al1–N6_Å": 2.03, "bonded": "Al to 2 Al and 1 Cu; N to 1 Al (×2)"}, "top": {"eV_against_the_top_on_the_structures_mesh": 0.0, "parting_Al1–N6_Å": 2.92, "bonded": "Al to 1 Al and 1 Cu; N to 1 Al (×2)"}, "after": {"eV_against_the_top_on_the_structures_mesh": -0.42, "parting_Al1–N6_Å": 4.02, "bonded": "Al to 1 Al and 1 Cu; N to 1 Al and 1 Cu; N to 1 Al"}}, "at_the_top": {"bonds_to_the_slab_Å": {"Al1–Cu(s)": [2.4], "Al1–Al(s)": [3.11], "N6–Al(s)": [1.85], "N24–Al(s)": [2.04]}, "own_bonds_Å": {"C2–N6": 1.46, "N6–C7": 1.46, "Al1–N15": 1.81, "C11–N15": 1.45, "N15–C16": 1.45, "Al1–N24": 2.12, "C20–N24": 1.48, "Al1–C25": 2.47, "N24–C25": 1.4, "C25–C26": 1.5, "Al1–N30": 1.97, "C25–N30": 1.31, "N30–C31": 1.45}, "bader_charge_e": -0.4, "bader_charges_e": {"Al1": 2.13, "C2": 0.33, "N6": -1.39, "C7": 0.34, "C11": 0.36, "N15": -1.39, "C16": 0.35, "C20": 0.3, "N24": -1.44, "C25": 0.95, "C26": 0.0, "N30": -1.34, "C31": 0.34}, "work_function_eV": {"clean": 4.58, "with_it": 3.73}, "d_band_centre_of_the_bonded_atoms_when_clean_eV": -3.3, "largest_move_of_a_slab_atom_Å": 0.13, "wavenumbers_cm-1": "124i 41 43 52 57 63 76 80 93 96 105 112 117 152 164 173 176 193 204 217 226 234 252 257 261 276 294 302 315 358 384 420 494 529 564 608 628 781 923 927 974 992 1027 1042 1055 1064 1078 1084 1095 1110 1113 1119 1134 1135 1160 1167 1228 1250 1283 1344 1384 1387 1394 1402 1406 1411 1411 1412 1417 1419 1421 1424 1432 1435 1436 1439 1449 1450 1457 1468 1565 2819 2828 2836 2849 2861 2864 2894 2915 2918 2928 2931 2960 2966 2966 2984 2984 2990 2990 2996 3029 3053", "structure_Å": "Al1 0.00 0.00 1.97; C2 1.27 -3.28 2.40; H3 1.39 -4.38 2.48; H4 2.12 -2.89 1.81; H5 1.35 -2.85 3.41; N6 0.00 -2.92 1.78; C7 -1.14 -3.42 2.55; H8 -1.13 -4.52 2.64; H9 -1.12 -3.01 3.58; H10 -2.09 -3.13 2.08; C11 0.67 -0.48 4.73; H12 0.93 0.36 5.43; H13 1.14 -1.39 5.15; H14 -0.42 -0.62 4.77; N15 1.12 -0.21 3.38; C16 2.56 -0.06 3.32; H17 2.89 0.20 2.30; H18 2.92 0.75 3.99; H19 3.10 -0.98 3.62; C20 0.35 3.09 2.77; H21 -0.13 4.08 2.76; H22 1.31 3.19 2.24; H23 0.56 2.78 3.80; N24 -0.46 2.07 2.08; C25 -1.65 1.69 2.70; C26 -2.65 2.69 3.20; H27 -3.61 2.55 2.67; H28 -2.84 2.56 4.28; H29 -2.31 3.71 3.01; N30 -1.77 0.39 2.74; C31 -2.97 -0.30 3.18; H32 -3.40 -0.86 2.33; H33 -2.70 -1.03 3.96; H34 -3.73 0.38 3.57; Cu(s) -0.39 -0.12 -0.40; Al(s) -0.57 2.38 0.07; Al(s) -0.10 -2.49 -0.02"}}, "notes": ["Whatever has over nine atoms other than H is in a wider cell than the rest. Each energy is taken against its own cell's clean slab.", "No barrier was sought between the gas and its adsorbed state."], "run_times": ["a search for a fragment's poses with the learned potential PET-MAD (130 atoms): 1,495 s on 16 vCPUs (AMD EPYC).", "a search for a step's saddles with the learned potential PET-MAD (130 atoms): 2,890 s on 16 vCPUs (Intel Xeon).", "rev-vdW-DF2 search for a saddle and its ends in our DFT code, with the learned potential PET-MAD choosing the steps (130 atoms): 3,634 s on 16 vCPUs (Intel Xeon).", "rev-vdW-DF2 relaxation of a slab in our DFT code (96 atoms): 142 s on 16 vCPUs (Intel Xeon).", "rev-vdW-DF2 single point on a slab in our DFT code, with a search for lower electronic states, 3 runs (96 to 130 atoms): 40 to 200 s each on 16 vCPUs (AMD EPYC, Intel Xeon).", "r²SCAN+rVV10 single point on a slab in our DFT code, with a search for lower electronic states, 2 runs (96 to 130 atoms): 136 to 144 s each on 16 vCPUs (AMD EPYC, Intel Xeon).", "optB88-vdW single point on a slab in our DFT code, with a search for lower electronic states, 2 runs (96 to 130 atoms): 31 to 125 s each on 16 vCPUs (AMD EPYC, Intel Xeon).", "RPBE single point on a slab in our DFT code, with a search for lower electronic states, 2 runs (96 to 130 atoms): 27 to 155 s each on 16 vCPUs (AMD EPYC, Intel Xeon).", "searches for saddles and their ends with a learned potential, and not DFT (130 atoms): 20 s on one shared H100.", "rev-vdW-DF2 force constants of an adsorbate by finite differences in our DFT code, 6 runs (130 atoms): 732 to 2,487 s each on 16 vCPUs (AMD EPYC, Intel Xeon)."]}